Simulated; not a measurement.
{"formula": "SrMnF4", "space_group": "Cmcm", "property": "magnetic ground state among collinear orders", "method": {"name": "r²SCAN+U (U = 1.7 eV on Mn)", "program": "dft", "known_error": "On oxides and halides with a U in our tests, it told rightly whether a magnet has a net moment or is an antiferromagnet in 158 of 184, missed measured ordered moments by 0.3 μB on average, and gave an order to 10 of 11 that really have none. Its competing phases and elements may have used any of our builds. Put on one zero, their energies agreed within 0.13 meV per atom in nine of ten, but about one magnetic run in fifty ended in another state."}, "notes": ["The moments are spins alone, and a site's is that within a sphere whose radius is about 0.4 of its atom's shortest bond.", "In our tests on five chlorides and bromides, the gap in r²SCAN with a U was up to 1.5 eV too narrow. We have tested no fluoride, whose gap may be several eV too narrow."], "caution": "Some of these results are doubtful; see the notes after them.", "values": {"magnetic_order": "antiferromagnetic", "kind_of_order_is_decided_in_this_method": true, "net_moment_μB_per_formula_unit": 0.0, "site_moments_μB": {"Mn": [4.15, -4.15]}, "list_of_orders": [{"order": "the ground state's order (spins opposed in all of the Mn–Mn pairs at 4.04 Å, all at 4.16 Å and half at 6.18 Å)", "energy_meV_per_magnetic_atom": -23}, {"order": "spins opposed in half of the Mn–Mn pairs at 4.04 Å, all at 4.16 Å and half at 6.18 Å", "energy_meV_per_magnetic_atom": -16.3}, {"order": "spins opposed in all of the Mn–Mn pairs at 4.04 Å, none at 4.16 Å and none at 6.18 Å", "energy_meV_per_magnetic_atom": -14.9}, {"order": "spins opposed in all of the Mn–Mn pairs at 4.04 Å, none at 4.16 Å and all at 6.18 Å", "energy_meV_per_magnetic_atom": -14.9}, {"order": "parallel spins", "energy_meV_per_magnetic_atom": 0}]}, "structure": {"cell": {"a": 4.155, "b": 15.953, "c": 5.654}, "sites": [["Sr", "4c", 0, 0.3171, 0.25], ["Mn", "4c", 0, 0.0907, 0.25], ["F", "4a", 0, 0, 0], ["F", "4c", 0, 0.6187, 0.25], ["F", "8f", 0, 0.1904, 0.5096]], "relaxed_in": "r²SCAN+U (U = 1.7 eV on Mn)", "starting_structure": "a calculated one from the Alexandria database"}, "ground_state": {"method": "r²SCAN+U", "program": "dft", "energy_above_hull_meV_per_atom": 87}, "notes_on_the_results": {"notes": ["By their coarse meshes of k-points, the list's energies can be several meV off.", "Another structure of this formula, one from Alexandria in space group I4_1/a, lies 57 meV per atom below the crystal.", "Spins are opposed in all of the Mn–Mn pairs at 4.04 Å and in all at 4.16 Å. The spins form alternating (112) layers, 2.3 Å apart. The pairs that F bridges at over 140° are Mn–F–Mn at 4.04 Å (180°) and 4.16 Å (156°), all opposed.", "This is the lowest state found from eight collinear starts. The list's distances and energies, per Mn, are from rougher runs with fewer k-points, on the structure relaxed from parallel spins. With the full k-points, and relaxed only where that promised a gain, this state lies 23 meV per Mn below parallel spins. Relaxing this order promised next to no gain, so its structure is the one to which the parallel start relaxed. The list leaves out further states, from −8.8 up."]}}